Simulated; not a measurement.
{"formula": "YZnSn2", "space_group": "P4/nmm", "property": "phonon spectrum", "method": {"name": "harmonic phonons by finite displacements in r²SCAN", "program": "The DFT code for the forces and phonopy 4.13 for the interpolation, with our own scripts for the force constants and sums", "known_error": "In our tests on crystals that r²SCAN makes metals without moments, the entropy at 298 K was typically 2% from the measured one and at worst 13% too low (13 crystals), the highest optical frequency at Γ, without any longitudinal shift, typically 4% and at worst 14% (14), and the zone's boundary wasn't tested."}, "notes": ["The force constants are from frozen waves at 7 distinct wavevectors, on a superlattice that is at least 12 Å across. The softest waves were calculated again with more k-points.", "The electrons are smeared by 0.15 eV, which weakens any anomaly that comes from the Fermi surface.", "The sums over the modes are given whether or not the crystal survives to each temperature, and leave out anharmonicity, thermal expansion and the electrons' part.", "The k-points can move a metal's low modes far: in our tests a denser mesh raised one by half in one metal, and made a large imaginary one real in another.", "An instability that the Fermi surface causes between the calculated wavevectors could be missed, as could a weak one to a uniform strain.", "The Debye temperature is that of a Debye spectrum with the same mean frequency, and can lie far from the usual one, which rests on the sound waves.", "The dispersion's lines are in the reciprocal axes of the conventional cell, and run from Γ up to the wave that doubles the primitive cell. A point with * is interpolated, which is least sure for the lowest branches, and can make a real mode imaginary.", "The values leave out spin–orbit coupling.", "The remaining notes are on the crystal's structure and ground state.", "r²SCAN puts grey tin, the reference for Sn, about 0.1 eV per atom too far below white tin, the metal (against the real difference in Mehl et al., arXiv:2010.07168). So a metal's formation energy can be about 0.1 eV too high for each Sn atom, as our fit to measured intermetallics also finds, with a wide scatter. That changes its energy above the hull only where elemental Sn is a competing phase."], "values": {"has_imaginary_modes": false, "highest_frequency_cm-1": 193, "optical_frequencies_at_gamma_cm-1": [51, 51, 59, 59, 64, 79, 101, 114, 114, 116, 116, 125, 125, 129, 135, 136, 172, 172, 172, 182, 182], "frequencies_at_zone_boundary_cm-1": {"M": [21, 21, 55, 55, 73, 73, 88, 88, 96, 96, 109, 109, 110, 110, 127, 127, 140, 140, 155, 155, 174, 174, 192, 192], "A": [22, 22, 55, 55, 68, 68, 80, 80, 106, 106, 107, 107, 110, 110, 123, 123, 140, 140, 157, 157, 177, 177, 193, 193], "X": [26, 26, 77, 77, 82, 82, 103, 103, 106, 106, 112, 112, 130, 130, 143, 143, 145, 145, 151, 151, 154, 154, 167, 167], "Z": [30, 30, 39, 39, 44, 57, 57, 58, 79, 103, 109, 114, 114, 116, 116, 124, 124, 136, 151, 172, 172, 172, 181, 181], "R": [36, 36, 78, 78, 81, 81, 104, 104, 107, 107, 112, 112, 132, 132, 141, 141, 145, 145, 151, 151, 155, 155, 169, 169]}, "dispersion_cm-1": {"(ζ, 0, 0)": {"ζ = 0": [0, 0, 0, 51, 51, 59, 59, 64, 79, 101, 114, 114, 116, 116, 125, 125, 129, 135, 136, 172, 172, 172, 182, 182], "ζ = 1/8*": [20, 28, 40, 57, 57, 63, 65, 65, 80, 94, 114, 117, 119, 123, 124, 125, 131, 134, 136, 169, 170, 172, 179, 180], "ζ = 1/4*": [25, 52, 58, 59, 69, 78, 78, 83, 84, 94, 113, 119, 123, 127, 129, 129, 135, 136, 140, 163, 164, 172, 173, 175], "ζ = 3/8*": [17, 43, 69, 72, 77, 85, 92, 98, 100, 110, 110, 117, 118, 133, 136, 140, 141, 142, 146, 154, 158, 165, 169, 170], "ζ = 1/2": [26, 26, 77, 77, 82, 82, 103, 103, 106, 106, 112, 112, 130, 130, 143, 143, 145, 145, 151, 151, 154, 154, 167, 167]}, "(ζ, ζ, 0)": {"ζ = 0": [0, 0, 0, 51, 51, 59, 59, 64, 79, 101, 114, 114, 116, 116, 125, 125, 129, 135, 136, 172, 172, 172, 182, 182], "ζ = 1/8*": [24, 30, 55, 58, 63, 63, 70, 72, 81, 95, 114, 116, 117, 124, 128, 131, 132, 133, 137, 164, 168, 176, 176, 180], "ζ = 1/4*": [14, 43, 49, 70, 72, 81, 85, 86, 105, 109, 111, 113, 114, 116, 127, 137, 141, 143, 145, 153, 157, 170, 177, 183], "ζ = 3/8*": [13, 22, 55, 74, 79, 81, 85, 88, 93, 107, 108, 110, 112, 114, 126, 132, 134, 143, 152, 154, 168, 174, 184, 189], "ζ = 1/2": [21, 21, 55, 55, 73, 73, 88, 88, 96, 96, 109, 109, 110, 110, 127, 127, 140, 140, 155, 155, 174, 174, 192, 192]}, "(0, 0, ζ)": {"ζ = 0": [0, 0, 0, 51, 51, 59, 59, 64, 79, 101, 114, 114, 116, 116, 125, 125, 129, 135, 136, 172, 172, 172, 182, 182], "ζ = 1/8*": [9, 9, 16, 50, 50, 59, 59, 64, 79, 101, 114, 114, 116, 116, 123, 125, 125, 136, 139, 172, 172, 172, 182, 182], "ζ = 1/4*": [18, 18, 29, 47, 47, 58, 58, 61, 79, 102, 114, 114, 116, 116, 117, 125, 125, 136, 145, 172, 172, 172, 181, 181], "ζ = 3/8*": [26, 26, 40, 42, 42, 58, 58, 59, 79, 102, 111, 114, 114, 116, 116, 124, 124, 136, 150, 172, 172, 172, 181, 181], "ζ = 1/2": [30, 30, 39, 39, 44, 57, 57, 58, 79, 103, 109, 114, 114, 116, 116, 124, 124, 136, 151, 172, 172, 172, 181, 181]}}, "density_of_states": {"bin_width_cm-1": 10, "percent_of_modes": [0, 2, 3, 1, 2, 3, 4, 7, 9, 4, 8, 10, 8, 9, 6, 7, 5, 8, 2, 0]}, "mean_frequency_cm-1": 113, "mean_frequency_by_element_cm-1": {"Y": 133, "Zn": 115, "Sn": 102}, "debye_temperature_of_the_mean_frequency_K": 216, "widest_gap_cm-1": 0, "zero_point_energy_meV_per_atom": 21.0, "vibrational_free_energy_meV_per_atom": {"50 K": 20, "100 K": 13, "200 K": -15, "298 K": -54, "600 K": -220, "1000 K": -499}, "vibrational_entropy_J_per_K_mol_atoms": {"50 K": 7.4, "100 K": 18.5, "200 K": 33.7, "298 K": 43.3, "600 K": 60.4, "1000 K": 73.1}, "isochoric_heat_capacity_J_per_K_mol_atoms": {"50 K": 11.7, "100 K": 19.8, "200 K": 23.5, "298 K": 24.3, "600 K": 24.8, "1000 K": 24.9}, "isochoric_specific_heat_at_298_K_J_per_g_K": 0.248, "mean_on_site_force_constant_N_per_m": {"Y": 99, "Zn": 57, "Sn": 86}, "rms_displacement_along_one_axis_at_298_K_Å": {"Y": 0.096, "Zn": 0.198, "Sn": 0.159}, "rms_displacement_along_one_axis_at_0_K_Å": {"Y": 0.041, "Zn": 0.057, "Sn": 0.045}, "rms_displacement_by_axis_at_298_K_Å": {"Y": {"c": 0.097, "perpendicular to c": 0.095}, "Zn": {"c": 0.157, "perpendicular to c": 0.215}, "Sn": {"c": 0.241, "perpendicular to c": 0.093}}}, "structure": {"origin_choice": 2, "cell": {"a": 4.334, "c": 9.9}, "sites": [["Y", "2c", 0.25, 0.25, 0.2497], ["Zn", "2a", 0.75, 0.25, 0], ["Sn", "2b", 0.75, 0.25, 0.5], ["Sn", "2c", 0.25, 0.25, 0.8224]], "relaxed_in": "r²SCAN", "starting_structure": "a calculated one from the Materials Project"}, "ground_state": {"method": "r²SCAN", "program": "dft", "energy_above_hull_meV_per_atom": 32, "magnetic_order": "none"}, "notes_on_the_results": {"notes": ["The zone's boundary is listed only where a wave doubles the cell. The softest mode there has 64% of its kinetic energy on Sn and 33% on Zn.", "The spectrum has no gap wider than 6 cm⁻¹."]}, "run_times": {"this_property": ["r²SCAN single point, 2 runs (8 atoms): 19 s (512 k-points) and 34 s (1,152 k-points) on 4 vCPUs (AMD EPYC).", "r²SCAN single point, 38 runs: from 19 s (8 atoms, 512 k-points) to 2.9 min (16 atoms, 576 k-points) on 16 vCPUs (AMD EPYC), summing to 42 min.", "phonopy, phonon spectrum and thermal properties from given force constants (8 atoms): 2 s on 4 vCPUs (Intel Xeon).", "phonopy, phonon density of states from given force constants (8 atoms): 2 s on 4 vCPUs (Intel Xeon).", "phonopy, phonon dispersion from given force constants (8 atoms): 2 s on 4 vCPUs (Intel Xeon).", "Together these used 11 vCPU-hours."]}}